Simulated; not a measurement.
{"formula": "AcRu2B2", "space_group": "Fddd", "property": "optical response and colour of a metal", "method": {"name": "r²SCAN", "program": "dft", "known_error": "In our tests on 21 metals, its reflectance near 633 nm missed the measured one by 4 percentage points in the median, but by 19 to 28 in copper, TiN and AuAl₂, and in an earlier test by 38 in VN."}, "notes": ["The spectrum is that of independent particles, without local fields or spin–orbit coupling. The free electrons' damping isn't calculated, but taken as 0.1 eV. The transitions between bands are smeared by 0.1 eV, and their lifetimes, which would smooth peaks and dips, are left out.", "A reflectance is a flat surface's at normal incidence, and the colour is that of its mirror reflection in daylight. They and ε are means over polarisations. The film is free-standing and has that mean ε, and the sunlight is AM1.5G. The sphere is far smaller than the wavelength, and a value for a range is a mean over photon energy.", "The lowest plasmon is taken as the first energy at which ε₁ rises through zero with an ε₂ under 2, or under 5 if that zero is sharp. The strongest peak of energy loss can lie far higher. Over 8 eV ε₁ often grazes zero, so the plasmon can be many eV wide, and another zero could have counted. Its energy hasn't been tested against measurement."], "values": {"unscreened_plasma_energy_of_free_electrons_eV": 2.64, "least_unscreened_plasma_energy_over_polarisations_eV": 2.16, "polarisation_of_plasmon_and_onset": "along c", "lowest_plasmon_eV": 12.99, "interband_onset_eV": null, "reflectance_percent": {"450 nm": 50, "550 nm": 51, "633 nm": 47, "650 nm": 47}, "permittivity_at_633_nm": {"ε1": 11, "ε2": 18}, "interband_ε2": {"0.5 eV": 40, "0.75 eV": 33, "1 eV": 27, "1.25 eV": 21, "1.5 eV": 17, "2 eV": 18, "3 eV": 14, "5 eV": 9.4}, "colour_CIELAB": {"L*": 76, "a*": -2, "b*": 1, "C*": 2}, "sunlight_absorbed_by_an_opaque_piece_percent": 50, "daylight_through_a_10_nm_film_percent": 22, "width_of_hyperbolic_range_eV": 0.0, "absorption_of_a_small_sphere_in_water_um2_per_um3": {"400 to 700 nm": 13, "700 to 1350 nm": 5.4}, "mean_interband_ε2_from_800_to_2500_nm": 27}, "structure": {"origin_choice": 2, "cell": {"a": 6.452, "b": 9.392, "c": 10.38}, "sites": [["Ac", "8a", 0.125, 0.125, 0.125], ["Ru", "16g", 0.125, 0.125, 0.4897], ["B", "16f", 0.125, 0.4521, 0.125]], "relaxed_in": "r²SCAN", "starting_structure": "a calculated one, made by putting other elements into a structure from the Materials Project or the Crystallography Open Database and relaxing it with the learned potential PET-OMat"}, "ground_state": {"method": "r²SCAN", "program": "dft", "energy_above_hull_meV_per_atom": 0, "magnetic_order": "none"}, "notes_on_the_results": {"notes": ["The free electrons' plasma energy is 2.64 eV (2.2 along a, 2.8 along b and 2.9 along c). The plasmon is given for light polarised along c, where the crystal conducts best. That polarisation's ε₁ first rises through zero at 0.66 eV, but with an ε₂ of 28 that is too damped to count as a plasmon. The lowest zero that is sharp, or has little loss, is the plasmon at 12.99 eV.", "Up to 8 eV, the mean ε₂ of the transitions between bands has a local peak of 22 at 2.2 eV. For light polarised along c, the ε₂ of the transitions between bands is already over 1 at 0.3 eV, the lowest energy that is looked at, so no onset is given. A clear window, in which it stays under 1 just above the plasmon, is looked for only where the plasmon lies under 5 eV.", "At 633 nm, depending on the polarisation, it reflects 48% along a, 45% along b and 47% along c, a contrast of 3 points.", "The absorption of a small sphere of it in water has no strong, clear peak between 0.5 and 5 eV, but rises to 46 μm² per μm³ by 5 eV. The sphere's plasmon needs ε₁ near −3.5 and a small ε₂.", "From 5.18 eV to 6.03 eV, ε₁ is negative for one polarisation and positive for another, and that is the widest of several such stretches. But to count as hyperbolic it has to be larger in size than ε₂ in both, and no such range is 0.05 eV wide. Within that stretch it comes nearest at 5.61 eV, where ε is 1.1 + 9.0i along a, −1.2 + 9.6i along b and −0.27 + 7.3i along c."]}, "run_times": {"this_property": ["r²SCAN single point with independent-particle optics (10 atoms, 8×8×8 k-mesh, 92 empty bands, k·p interpolation between the k-points): 54 min on 4 vCPUs (Intel Xeon)."]}}